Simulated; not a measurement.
{"formula": "PdSCl4", "space_group": "C2/c", "property": "refractive index and optical absorption", "method": {"name": "r²SCAN+rVV10 by independent particles, moved to HSE06's gap, without excitons, local fields, phonons or spin–orbit coupling", "program": "dft", "known_error": "In our tests on 54 crystals with direct gaps over 1.2 eV, it missed the refractive index measured below the gap by 3% on average, while Abbe numbers were about a quarter too high, and absorption near the edge was often only half the measured."}, "notes": ["The onsets share the error of HSE06's gap. We have no test on such crystals, and in our tests on nine compounds of Pd, Pt or Ir without moments, none an oxide, fluoride or chloride, HSE06 missed the measured gap by 0.3 eV on average, either way.", "Coordinates of k are in the reciprocal axes of the conventional cell."], "caution": "Some of these results are doubtful; see the notes after them.", "values": {"refractive_index_at_long_wavelengths": 1.82, "electronic_permittivity": 3.32, "refractive_index_at_589_nm": 1.48, "refractive_index_at_589_nm_by_polarisation": {"at 31° from c": 1.31, "along b": 1.42, "at 45° from a": 1.81}, "birefringence_at_long_wavelengths": 0.238, "birefringence_at_589_nm": 0.492, "abbe_number": null, "onset_of_direct_absorption_at_1_per_μm_eV": 1.38, "onset_above_band_gap_eV": 0.06, "onset_of_direct_absorption_at_10_per_μm_eV": 4.65, "direct_absorption_at_589_nm_per_μm": 6.2, "efficiency_of_an_ideal_solar_cell_0.5_μm_thick_by_direct_absorption_percent": 25.7}, "structure": {"cell": {"a": 6.56, "b": 21.433, "c": 6.738, "beta": 104.24}, "sites": [["Pd", "4e", 0, -0.0002, 0.25], ["S", "4e", 0, 0.3837, 0.25], ["Cl", "8f", 0.224, 0.3253, 0.4094], ["Cl", "8f", 0.2485, 0.0034, 0.0598]], "relaxed_in": "r²SCAN+rVV10", "starting_structure": "a calculated one from the Alexandria database"}, "ground_state": {"method": "r²SCAN+rVV10", "program": "dft", "energy_above_hull_meV_per_atom": 155, "magnetic_order": "none"}, "notes_on_the_results": {"notes": ["Every transition is moved up by 0.99 eV, which makes the least direct gap 1.37 eV, as in HSE06. The band gap in HSE06 is 1.32 eV, and without phonons nothing is absorbed between the two.", "The transition across r²SCAN+rVV10's least direct gap, at a point near k = (0.4, 1, −0.5), is weak: its Kane energy 2|p|²/m is 0.02 eV, as a mean over polarisations. No transition at that point up to 3.0 eV higher has a mean Kane energy of 1 eV.", "The polarisations' onsets lie close together: their spread, from where one reaches 1 per μm to where all do, is 0.07 eV.", "Up to 8 eV, the mean ε₂, smoothed by 0.1 eV, has peaks of 1.6 at 1.6 eV, 0.54 at 3.2 eV, 3.2 at 4.9 eV and 3.4 at 6.5 eV.", "Light of 589 nm lies above the direct gap, so the index there is the real part of a complex one, which we haven't tested and which can change fast with the wavelength. The mean index rises by 0.0629 from 656 to 486 nm, for an Abbe number of 7.7, which doesn't count, since the crystal absorbs at or near those wavelengths.", "Sunlight (AM1.5G) offers 35.4 mA/cm² above the band gap of 1.32 eV, of which a film 500 nm thick on a mirror, with no reflection at its front, absorbs 27.4 by direct transitions. With only the radiative loss of a perfect absorber with that gap, a film's efficiency would be 25.7%. That is as uncertain as the absorption near the edge.", "The shift exceeds the gap that it corrects, so the strength of the absorption near the edge is uncertain. Local fields would lower the index and the absorption most for light polarised perpendicular to its chains.", "The remaining notes are on the crystal's structure and ground state.", "In r²SCAN+rVV10, a gap as narrow as this crystal's is often half the real one, or less."]}, "run_times": {"this_property": ["HSE06 single point with band energies (12 atoms, 40 k-points, bands at 5 k-points): 34 s on 32 vCPUs (Intel Xeon).", "r²SCAN+rVV10 single point with independent-particle optics (12 atoms, 80 k-points, 40-point k-mesh for the optics, 140 bands, k·p interpolation between the k-points): 41 s on 16 vCPUs (Intel Xeon).", "r²SCAN+rVV10 single point with independent-particle optics (12 atoms, 80 k-points, 1 k-point for the optics, 27 empty bands): 11 s on 16 vCPUs (AMD EPYC).", "Together these used 32 vCPU-minutes."]}}